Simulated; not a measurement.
{"formula": "RbCoAsF6", "space_group": "P1", "property": "relaxed structure and formation energy", "method": {"name": "r²SCAN+U (U = 2.3 eV on Co)", "program": "dft", "known_error": "On oxides and halides with a U in our tests, it missed measured formation enthalpies by 0.03 eV per atom and volumes by 1% on average. Its competing phases and elements may have used any of our builds. Put on one zero, their energies agreed within 0.13 meV per atom in nine of ten, but about one magnetic run in fifty ended in another state."}, "notes": ["A learned potential took the relaxation's first steps, and DFT finished it. No distortion of lower symmetry was looked for, except any that an order of spins or orbitals brings, so the crystal may be unstable against one.", "The hull is built from a list of measured and predicted phases of these elements, in the same method. Most of those were relaxed by a learned potential and then loosely by DFT, which in a few left the potential's cell as it was.", "The energies of the metals with a U, and of O₂, F₂ and Cl₂, each have a shift that is fitted to measured formation enthalpies.", "In our tests on fluorides of Cr and Co, the method favoured the metal's higher valence by about 0.2 eV per metal atom, which bears on the energy above the hull.", "A label such as Rb1 counts that element's sites, in the structure's order.", "The formation energy is relative to bcc Rb, Co's fitted energy, black As (not its usual form) and F₂'s fitted energy.", "Our list of phases has no other structure of this formula, so none was compared.", "In our tests on five chlorides and bromides, the gap in r²SCAN with a U was up to 1.5 eV too narrow. We have tested no fluoride, whose gap may be several eV too narrow.", "r²SCAN+U can choose the wrong magnetic order, or give one to a crystal that really has none.", "With a U, an order of the d orbitals can distort a crystal far more than it really does."], "caution": "Some of these results are doubtful; see the notes after them.", "values": {"formation_energy_eV_per_atom": -2.404, "energy_above_hull_meV_per_atom": 114, "band_gap_eV": 3.81, "gap_is_direct": true, "least_direct_gap_eV": 3.81, "density_g_per_cm3": 3.47, "volume_Å3_per_atom": 17.71, "magnetic_order": "ferromagnetic", "kind_of_order_is_decided_in_this_method": false, "net_moment_μB_per_formula_unit": 3.0, "dimensions_of_bonding": 3, "is_polar": true, "nearest_neighbours_Å": {"As–F": 1.76, "Co–F": 1.88, "Rb–F": 2.73}, "neighbours": {"Rb1": "9 F at 2.78 to 3.36 Å [1 more F at 3.84 Å]", "Rb2": "7 F at 2.73 to 3.17 Å [2 more F at 3.76 to 3.80 Å]", "Co1": "5 F (4 at 1.88 to 2.05 and 1 at 2.41 Å)", "Co2": "6 F at 1.92 to 2.22 Å [CoF₆ octahedron, uneven bonds, angles 70 to 102°]", "As1": "5 F at 1.77 to 2.17 Å", "As2": "4 F at 1.76 to 2.06 Å", "F1, F3, F10 and F12": "1 As at 1.91 to 2.09 Å, 1 Co at 1.97 to 2.15 Å (As–F–Co 95 to 128°) and 1 Rb at 2.78 to 2.98 Å", "F2": "1 As at 1.76 Å and 2 Rb at 2.99 and 3.02 Å", "F4 and F6": "1 As at 1.77 to 1.85 Å, 1 Co at 2.22 to 2.41 Å (As–F–Co 94 to 99°) and 1 Rb at 3.09 to 3.17 Å", "F5": "1 Co at 1.99 Å, 1 As at 2.17 Å (Co–F–As 96°) and 2 Rb at 3.00 and 3.18 Å", "F7": "1 As at 1.89 Å, 1 Co at 2.05 Å (As–F–Co 109°) and 1 Rb at 3.36 Å", "F8 and F9": "1 Co at 1.88 to 1.91 Å and 2 Rb at 2.73 to 2.99 Å", "F11": "1 Co at 1.92 Å and 1 Rb at 2.78 Å"}, "shortest_distances_of_other_pairs_Å": {"Rb–Co": 3.93}, "lowest_mixture_of_other_formulas": [{"formula": "RbAs4F13", "space_group": "I-4", "share_of_atoms": 0.5, "formation_energy_eV_per_atom": -2.407, "structure_is_by_analogy": true}, {"formula": "RbCoF3", "space_group": "Pm-3m", "share_of_atoms": 0.417, "formation_energy_eV_per_atom": -2.68, "structure_is_by_analogy": true}, {"formula": "CoF2", "space_group": "P4_2/mnm", "share_of_atoms": 0.083, "formation_energy_eV_per_atom": -2.363, "structure_is_from": "the Materials Project"}], "energy_above_that_mixture_meV_per_atom": 114}, "structure": {"cell": {"a": 5.908, "b": 5.986, "c": 9.157, "alpha": 93.29, "beta": 83.11, "gamma": 97.08}, "sites": [["Rb", "1a", 0, 0, 0], ["Rb", "1a", 0.518, 0.9933, 0.4386], ["Co", "1a", 0.5247, 0.439, 0.1165], ["Co", "1a", 0.9888, 0.5776, 0.6549], ["As", "1a", 0.4399, 0.5325, 0.786], ["As", "1a", 0.9887, 0.5472, 0.3272], ["F", "1a", 0.1324, 0.3885, 0.8064], ["F", "1a", 0.1595, 0.7811, 0.2485], ["F", "1a", 0.1947, 0.3668, 0.1789], ["F", "1a", 0.2131, 0.5188, 0.4477], ["F", "1a", 0.2574, 0.7876, 0.7094], ["F", "1a", 0.375, 0.6774, 0.957], ["F", "1a", 0.5064, 0.3081, 0.9053], ["F", "1a", 0.6675, 0.206, 0.1829], ["F", "1a", 0.709, 0.6927, 0.194], ["F", "1a", 0.7685, 0.6839, 0.8188], ["F", "1a", 0.7916, 0.3319, 0.5779], ["F", "1a", 0.8951, 0.7579, 0.4845]], "relaxed_in": "r²SCAN+U (U = 2.3 eV on Co)", "before_relaxation": {"source": "a calculated one from the Alexandria database", "space_group": "P1", "cell": {"a": 5.547, "b": 5.587, "c": 5.878, "alpha": 90.78, "beta": 90.28, "gamma": 117.95}, "sites": [["Rb", "1a", 0, 0, 0], ["Co", "1a", 0.329, 0.6695, 0.5076], ["As", "1a", 0.6695, 0.3322, 0.5053], ["F", "1a", 0.005, 0.4085, 0.7097], ["F", "1a", 0.0082, 0.6597, 0.3352], ["F", "1a", 0.347, 0.3495, 0.3415], ["F", "1a", 0.4229, 0.0337, 0.7059], ["F", "1a", 0.6133, 0.9546, 0.3191], ["F", "1a", 0.6169, 0.5907, 0.699]]}}, "notes_on_the_results": {"notes": ["Another state ties with parallel spins, which are shown by convention.", "The lowest orders that were compared lie within 1 meV per magnetic atom of each other, so in this method the crystal would order only below about 10 K, if at all, unless other pairs of spins couple more strongly.", "The crystal's relaxation began in space group P1 with 9 atoms in the primitive cell, and didn't keep that symmetry.", "Through its 5 F, Co1 shares an edge with 1 As, and a corner with 1 As. Through its 6 F, Co2 shares edges with 2 As, and a corner with 1 As. Through its 5 F, As1 shares edges with 2 Co, and a corner with 1 Co. Through its 4 F, As2 shares an edge with 1 Co, and a corner with 1 Co. That count leaves out Rb.", "The magnetic order is undecided, since the lowest states are too close to rank with confidence.", "Occupations of the d shells' natural orbitals, out of 1 for each spin, with U = 2.3 eV on Co: Co2, majority 1.00 × 4, 0.99 and minority 1.00 × 2, 0.11, 0.07, 0.04; Co1, majority 1.00 × 3, 0.99 × 2 and minority 1.00, 0.99, 0.10, 0.07, 0.05.", "The electrons with a U may settle in several states, and this is the lowest that a search found in this cell. The orbitals with a U have less symmetry than the starting structure, and the atoms were free to follow.", "The band gap is direct, at the zone-boundary point k = (0.5, −0.5, 0.5). Both edges of the gap belong to the minority spin. The conduction bands are as low at the zone-boundary point k = (0.5, 0, 0), to within 0.01 eV. Here k is in the reciprocal axes of the conventional cell."]}, "run_times": {"relaxation_and_ground_state": ["The learned potential PET-OMat, first guess at the structure, which DFT may not use (9 atoms): 7 s on 4 vCPUs (AMD EPYC).", "r²SCAN+U single point, 18 runs: from 13 s (9 atoms, 48 k-points, light settings) to 66 s (18 atoms, 24 k-points, spin-polarised, light settings) on 4 vCPUs (Intel Xeon), summing to 13 min.", "r²SCAN+U single point, 31 runs (spin-polarised): from 6 s (9 atoms, 120 k-points, light settings) to 8.2 min (36 atoms, 80 k-points) on 16 vCPUs, summing to 29 min.", "r²SCAN+U search for the lowest filling of the orbitals (9 atoms, 3×3×3 k-mesh, spin-polarised, light settings): 6.2 min on 4 vCPUs (Intel Xeon).", "r²SCAN+U search for the lowest filling of the orbitals (36 atoms, 8 k-points, spin-polarised, light settings): 6.5 min on 16 vCPUs (Intel Xeon).", "r²SCAN+U relaxation, 13 runs (spin-polarised): from 25 s (18 atoms, 40 k-points, 2 steps) to 15 min (36 atoms, 84 k-points, 19 steps) on 16 vCPUs, summing to 46 min.", "r²SCAN+U single point with band energies, 2 runs (18 atoms, 140 k-points, spin-polarised): 80 s (bands at 117 k-points) and 1.7 min (bands at 45 k-points) on 16 vCPUs (Intel Xeon).", "Together these used 24 vCPU-hours."]}}